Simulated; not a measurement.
{"reaction": "Mn2(CO)10 → 2 Mn(CO)5", "what": "Splitting the dimer of pentacarbonylmanganese, in the gas", "ligands": {"CO": "carbonyl"}, "about": "Each species is calculated as one uncharged molecule in vacuum, in its lowest form found, whatever its form in a real solid, liquid or vapour. Molecules are chosen to fill series, and some have never been made.", "method": {"program": "The DFT code, in Gaussian basis sets, with all electrons and scalar relativity (X2C).", "structures": "Shapes, conformers and spins were searched with the learned potential OrbMol-v2. The lowest few of each spin were then relaxed in PBE0-D3(BJ), which also gave the harmonic vibrations. That used x2c-TZVPPall on C and H, and the energies' basis on other atoms.", "energies": "Single points on those structures, each with a search for lower electronic states, in x2c-TZVPPall (quadruple zeta from K on) with added diffuse functions, and with no counterpoise correction. Open shells are unrestricted, and so is a singlet where that lowers it. Each species has the spin that is lowest in ωB97M-V, which is the main method. ωB97M(2) is a double hybrid. Its second-order term can fail badly for a partly filled d shell, above all in the first row.", "CCSD(T)": "On restricted Hartree–Fock orbitals, in x2c-TZVPPall, plus MP2's change on going to x2c-QZVPPall with added diffuse functions. Hf to Hg instead have cc-pwCVTZ-PP and cc-pwCVQZ-PP, with core potentials. The valence is correlated, with any shells just under it, and the rest is frozen. It isn't extrapolated to a complete basis.", "thermal_terms": "An ideal gas at 1 bar, of rigid rotors with PBE0-D3(BJ)'s unscaled harmonic vibrations. The entropy of modes under about 100 cm⁻¹ is damped by Grimme's formula. Only one conformer counts, so entropies and free energies of floppy molecules are rough. All the methods share these terms, and the spin–orbit shift.", "charges_and_bond_orders": "Intrinsic charges and spin populations come from the DFT code's own form of intrinsic atomic orbitals, and bond orders are Wiberg–Mayer indices in similar orbitals.", "spin_orbit_coupling": "Only degenerate radicals' first-order lowering is counted, from their PBE0 orbitals, or for a free atom from the DFT code's built-in PBE atom."}, "check_against_measurements": "This reaction counts as unchecked, as the check had too few cases like it. On 20 measured enthalpies of splitting dimers (halides of Li, Na, K, Al, Ga, In, Sn and Fe, and Al2Me6), ωB97M-V is off by a mean of 5 kJ/mol (3.1%), and passes the marks that were set beforehand.", "check_of_the_search": "Of 139 random reactions that were searched again, with 2.5 times the effort and other random starts, 0 of 263 species and 2 of 32 saddles came out over 4 kJ/mol lower. The largest fall in a barrier was 41 kJ/mol (13%). The reaction enthalpies moved by a mean of 0.1 kJ/mol (0.04%). That leaves out 1 whose repeat hadn't ended.", "doubts": ["Some of these results are doubtful; see the notes after them."], "products_less_reactants": {"enthalpy_at_298_K_kJ_per_mol": {"ωB97M-V": 158.8, "PBE0-D3(BJ)": 159.1, "r²SCAN-D4": 158.8, "ωB97M(2)": 229.1, "CCSD(T)": 201.2}, "agreement": "The 5 values agree on its sign. They span 70 kJ/mol, or 44% of ωB97M-V's.", "its_parts_kJ_per_mol": {"ωB97M-V electronic energy": 167.5, "spin–orbit shift": 0.0, "PBE0-D3(BJ) zero-point energy": -9.0, "heating to 298 K": 0.4}, "PBE0-D3(BJ)_entropy_at_298_K_J_per_mol_K": 221, "ωB97M-V_Gibbs_energy_at_1_bar_kJ_per_mol": {"298 K": 93, "500 K": 46, "700 K": 0}, "D3(BJ)_dispersion's_part_of_PBE0's_value_kJ_per_mol": 44.6}, "ceilings_on_the_rate": {"method": "A rough ceiling, as no path was searched: the equilibrium constant, times the rate at which the two products would rejoin if every collision of hard spheres 5 Å across did so, and at most kT/h. A barrier to rejoining, a change of spin or the need to line up makes the real rate lower, perhaps by powers of ten. It's the forward rate alone, in the high-pressure limit, so a small molecule at a reactor's pressure can be far slower, and a surface far faster. The rates aren't checked against measurements, and an error of 10 kJ/mol changes one 8-fold at 300 °C. The methods share their entropies, whose error can be tenfold too, and isn't in the spread.", "200 °C": {"log10_of_the_rate_per_s": {"ωB97M-V": 3.5, "PBE0-D3(BJ)": 3.4, "r²SCAN-D4": 3.5, "ωB97M(2)": -4.3, "CCSD(T)": -1.2}, "spread_across_methods_in_powers_of_ten": 7.8, "in_ωB97M-V": {"set_by": "the products' parting", "ΔH_kJ_per_mol": 157, "log10_of_the_prefactor_of_exp(−ΔH/RT)_per_s": 20.8}}, "300 °C": {"log10_of_the_rate_per_s": {"ωB97M-V": 6.5, "PBE0-D3(BJ)": 6.5, "r²SCAN-D4": 6.6, "ωB97M(2)": 0.1, "CCSD(T)": 2.7}, "spread_across_methods_in_powers_of_ten": 6.4, "in_ωB97M-V": {"set_by": "the products' parting", "ΔH_kJ_per_mol": 156, "log10_of_the_prefactor_of_exp(−ΔH/RT)_per_s": 20.7}}, "400 °C": {"log10_of_the_rate_per_s": {"ωB97M-V": 8.7, "PBE0-D3(BJ)": 8.7, "r²SCAN-D4": 8.7, "ωB97M(2)": 3.2, "CCSD(T)": 5.4}, "spread_across_methods_in_powers_of_ten": 5.5, "in_ωB97M-V": {"set_by": "the products' parting", "ΔH_kJ_per_mol": 154, "log10_of_the_prefactor_of_exp(−ΔH/RT)_per_s": 20.7}}}, "species": [{"species": "Mn2(CO)10", "name": "dimanganese decacarbonyl", "formula": "C10Mn2O10", "spin": "singlet", "spins_tried": ["singlet", "triplet", "septet"], "starts_relaxed": {"by the learned potential": 60, "by DFT, until clearly higher": 7}, "in_PBE0-D3(BJ)": {"bonds_to_the_centre": [{"ligand": "CO", "count": 8, "distances_Å": {"Mn–C": 1.835}, "bond_order": 0.75, "relaxed_force_constant_N_per_m": 265, "ligand's_intrinsic_charge_e": -0.08}, {"ligand": "CO", "count": 2, "distances_Å": {"Mn–C": 1.782}, "bond_order": 0.89, "relaxed_force_constant_N_per_m": 324, "ligand's_intrinsic_charge_e": -0.06}], "angles_degrees": {"C–Mn–C": [90, 94, 172]}, "distance_between_the_centres_Å": 2.892, "bond_order_between_the_centres": 0.19, "centre's_charge_e": {"intrinsic": 0.39, "Bader": 0.89}, "dipole_moment_D": 0.0, "highest_filled_level_eV": -6.98, "orbital_gap_eV": 4.88, "zero_point_energy_kJ_per_mol": 234.6, "entropy_at_298_K_J_per_mol_K": 653, "strongest_harmonic_infrared_bands_[cm⁻¹,km/mol]": [[501, 54], [700, 1156], [2096, 719], [2127, 4891], [2139, 1901]], "atoms_Å": "Mn 0.000 0.000 0.000; C -1.092 1.277 0.738; O -1.791 2.051 1.191; C 1.279 -1.120 -0.691; O 2.051 -1.833 -1.125; C -1.341 -1.123 -0.342; O -2.199 -1.840 -0.561; C 3.076 0.355 1.192; O 3.657 -0.537 1.593; C 0.314 -0.687 1.673; O 0.486 -1.132 2.704; Mn 2.176 1.822 0.556; C 1.400 2.049 2.203; O 0.940 2.209 3.230; C 2.765 1.437 -1.139; O 3.153 1.217 -2.185; C 3.517 2.944 0.898; O 4.375 3.662 1.117; C -0.126 0.844 -1.625; O -0.226 1.349 -2.638; C 1.089 3.132 -0.129; O 0.436 3.963 -0.548"}}, {"species": "Mn(CO)5", "name": "pentacarbonylmanganese", "formula": "C5MnO5", "spin": "doublet", "⟨S²⟩_in_ωB97M-V": 0.757, "spins_tried": ["doublet", "quartet"], "starts_relaxed": {"by the learned potential": 21, "by DFT, until clearly higher": 2}, "in_PBE0-D3(BJ)": {"bonds_to_the_centre": [{"ligand": "CO", "count": 4, "distances_Å": {"Mn–C": 1.841}, "bond_order": 0.79, "relaxed_force_constant_N_per_m": 255, "ligand's_intrinsic_charge_e": -0.08}, {"ligand": "CO", "count": 1, "distances_Å": {"Mn–C": 1.802}, "bond_order": 0.86, "relaxed_force_constant_N_per_m": 282, "ligand's_intrinsic_charge_e": -0.11}], "angles_degrees": {"C–Mn–C": [89, 96, 167]}, "centre's_charge_e": {"intrinsic": 0.44, "Bader": 0.93}, "centre's_intrinsic_spin_population": 0.58, "dipole_moment_D": 0.68, "highest_filled_level_eV": -6.46, "orbital_gap_eV": 2.96, "zero_point_energy_kJ_per_mol": 112.8, "entropy_at_298_K_J_per_mol_K": 437, "strongest_harmonic_infrared_bands_[cm⁻¹,km/mol]": [[476, 51], [562, 4], [677, 230], [688, 122], [2100, 4648]], "atoms_Å": "Mn 0.000 0.000 0.000; C 1.681 0.532 -0.528; O 2.715 0.863 -0.866; C -0.829 0.385 -1.553; O -1.353 0.628 -2.535; C -1.492 -0.619 0.882; O -2.421 -0.999 1.416; C -0.251 1.648 0.781; O -0.411 2.669 1.254; C 0.440 -1.736 -0.426; O 0.706 -2.806 -0.701"}}], "notes_on_the_results": {"doubts": ["ωB97M-V's reaction energy is 42 kJ/mol below CCSD(T)'s 210 (both electronic), so the main value is unsure.", "The reaction energy by ωB97M(2) lies 70 kJ/mol outside the range of ωB97M-V, PBE0-D3(BJ) and r²SCAN-D4. Either side may be wrong, as where one determinant describes a species badly.", "CCSD(T) is unsure for Mn(CO)5, whose T1 diagnostic is 0.041."], "remarks": ["The dimer is held by a bond between its centres, with no bridge."]}, "run_times": ["search over shapes, conformers and spins, with the learned potential OrbMol-v2, 2 runs (11 to 22 atoms): 71 to 509 s each on 4 vCPUs (AMD EPYC).", "PBE0-D3(BJ) relaxations and vibrations, in the DFT code (22 atoms): 351 s on one H200.", "single points in four functionals, with PBE0's charges and bond orders, in the DFT code (22 atoms): 391 s on 16 vCPUs (AMD EPYC).", "PBE0-D3(BJ) relaxations and vibrations, in the DFT code (11 atoms): 426 s on 8 vCPUs (AMD EPYC).", "single points in four functionals, with PBE0's charges and bond orders, in the DFT code (11 atoms): 73 s on 8 vCPUs (AMD EPYC).", "CCSD(T) in a triple-zeta basis, and MP2 in a quadruple-zeta one, in the DFT code (22 atoms): 223 s on one H200.", "CCSD(T) in a triple-zeta basis, and MP2 in a quadruple-zeta one, in the DFT code, in which at least one calculation stopped for want of memory (11 atoms): 581 s on 16 vCPUs (AMD EPYC).", "CCSD(T) in a triple-zeta basis, and MP2 in a quadruple-zeta one, in the DFT code (11 atoms): 1,425 s on 32 vCPUs (AMD EPYC)."]}